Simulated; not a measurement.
{"title": "The residual resistivity of amorphous Ti48B12N40", "composition, at.%": {"Ti": 47.9, "B": 12.1, "N": 40.0}, "series": ["The residual resistivity of amorphous Ti–B–N with Ti:B about 4:1", "The residual resistivity of amorphous Ti–B–N with about 40 at.% N"], "method": "The Kubo–Greenwood formula, summed by our own script on the levels and velocities of plane-wave PAW DFT in VASP 6.6.1, in r²SCAN, PBEsol and LDA, all on structures that PBEsol relaxed at 520 eV on 2×2×2 k-points. Each method has one self-consistent run on each cell, on 8 other inequivalent k-points, at 400 eV, with a Gaussian smearing of 0.1 eV and the PBE PAW datasets B, N and Ti_pv. The runs have no spin, and no moments were tried. A periodic cell conducts perfectly by itself, so each one's conductivity, as a mean over directions, was summed with an added scattering rate η of 0.1 to 0.5 eV (a Lorentzian's half width), and fitted to 1/(ρ + aη) + cη. The result is the cells' mean ρ, and the extrapolation is our own. The atoms are at rest, so it leaves out phonons, as well as grain boundaries, surfaces, spin–orbit coupling and localisation beyond the cell.", "structures found by": "Three glasses of 140 atoms in a cube were quenched on the learned potential PET-MAD-XS, which has no spin, with every mass set to 40 u. Each random packing was held at 4200 K for 4 ps, cooled to 1260 K at a fixed volume, in 20 ps, and then further at zero pressure. The learned potential PET-MAD relaxed its atoms, and PBEsol then relaxed those and its volume. That is a far faster quench than any real one, and a deposited film may be less dense, differently ordered, partly crystalline or of several phases.", "our tests": "We haven't tested the size of the glass's cell, or the speed of its quench.", "lab check": "This method missed its lab check on glasses. r²SCAN (or PBEsol, for one with moments) was off by a factor of 1.5 on average, where our limit for passing is 1.35, against the measured resistivities of 14 amorphous alloys of transition metals with Si, Al or N. It was too low for 12 of them, and sevenfold too low for the richest in Si. It also put two of Ti with Si in the wrong order, among three pairs that differ only in composition. All were of two elements, only one had N, and none had Cu, Ru, Rh, Ir, B, C, O or two transition metals.", "results": {"r²SCAN": {"the residual resistivity, in µΩ·cm": 280, "the same from each cell alone, µΩ·cm": [261, 303, 275], "the same from η of 0.2 to 0.6 eV, µΩ·cm": 276, "states at the Fermi level, per eV and atom": 0.4}, "PBEsol": {"the residual resistivity, in µΩ·cm": 261, "the same from each cell alone, µΩ·cm": [247, 278, 258], "the same from η of 0.2 to 0.6 eV, µΩ·cm": 258, "states at the Fermi level, per eV and atom": 0.43}, "LDA": {"the residual resistivity, in µΩ·cm": 259, "the same from each cell alone, µΩ·cm": [246, 275, 255], "the same from η of 0.2 to 0.6 eV, µΩ·cm": 256, "states at the Fermi level, per eV and atom": 0.44}}, "the methods' range, as % of their mean": 8, "each element's rough share of the states at the Fermi level within the atoms' spheres, in r²SCAN, %": {"Ti": 90, "B": 2, "N": 7}, "the relaxed cells, in PBEsol": {"density, g/cm³": 4.67, "shortest and typical distance from an atom of the first element to the nearest of the second, Å": {"B–B": [1.64, 1.76], "B–N": [1.4, 1.89], "B–Ti": [2.1, 2.26], "N–N": [2.48, 2.67], "N–Ti": [1.87, 1.99], "Ti–Ti": [2.54, 2.75]}}, "the first cell": {"vectors, Å": [[11.434, 0.0, 0.0], [0.0, 11.434, 0.0], [0.0, 0.0, 11.434]], "atoms, Å": [["B", 8.26, 1.97, 8.28], ["B", 6.07, 9.57, 1.04], ["B", 10.35, 10.49, 1.44], ["B", 3.1, 7.27, 9.56], ["B", 5.69, 10.88, 9.38], ["B", 2.83, 8.11, 8.14], ["B", 6.5, 2.02, 8.36], ["B", 0.41, 6.18, 4.72], ["B", 3.38, 3.13, 4.99], ["B", 7.09, 10.9, 0.62], ["B", 3.47, 5.63, 9.48], ["B", 0.54, 4.49, 4.33], ["B", 4.9, 2.74, 5.79], ["B", 5.16, 1.9, 7.23], ["B", 9.33, 0.77, 8.95], ["B", 6.46, 7.66, 0.95], ["B", 3.23, 4.74, 8.12], ["N", 3.48, 6.3, 4.21], ["N", 10.97, 1.31, 4.66], ["N", 4.85, 0.47, 4.09], ["N", 6.75, 3.3, 2.22], ["N", 1.55, 1.6, 1.67], ["N", 6.59, 5.76, 3.76], ["N", 6.04, 5.24, 6.85], ["N", 2.22, 2.4, 5.64], ["N", 11.27, 8.14, 7.36], ["N", 4.01, 1.89, 11.37], ["N", 7.66, 7.24, 1.73], ["N", 0.07, 6.51, 10.09], ["N", 4.38, 10.69, 8.77], ["N", 8.53, 8.57, 11.05], ["N", 1.09, 9.13, 4.5], ["N", 6.5, 7.23, 9.28], ["N", 2.06, 0.21, 4.0], ["N", 8.65, 6.81, 6.94], ["N", 8.18, 4.98, 0.3], ["N", 8.91, 3.26, 5.39], ["N", 8.91, 5.31, 9.39], ["N", 9.3, 4.76, 3.24], ["N", 11.24, 3.62, 9.87], ["N", 7.76, 11.37, 3.53], ["N", 8.89, 9.67, 6.91], ["N", 2.48, 9.22, 2.43], ["N", 6.62, 10.81, 6.06], ["N", 10.91, 5.06, 7.37], ["N", 0.85, 10.7, 6.92], ["N", 6.03, 2.61, 9.71], ["N", 10.05, 9.99, 4.61], ["N", 5.34, 4.56, 0.07], ["N", 1.47, 6.65, 1.91], ["N", 10.72, 9.35, 9.7], ["N", 2.05, 4.5, 7.32], ["N", 3.5, 10.15, 6.11], ["N", 2.39, 1.33, 8.95], ["N", 0.15, 1.22, 11.01], ["N", 3.07, 7.45, 6.86], ["N", 6.98, 10.21, 8.93], ["N", 10.63, 6.96, 4.32], ["N", 2.59, 7.79, 10.84], ["N", 11.34, 9.44, 1.22], ["N", 3.34, 3.23, 3.5], ["N", 4.93, 9.04, 3.7], ["N", 4.86, 9.42, 0.08], ["N", 7.99, 2.22, 0.11], ["N", 5.19, 6.96, 1.46], ["N", 7.94, 8.08, 4.47], ["N", 11.03, 2.3, 7.44], ["N", 9.54, 1.87, 2.26], ["N", 2.45, 4.28, 0.92], ["N", 10.83, 4.31, 1.11], ["N", 5.86, 8.18, 6.63], ["N", 2.16, 10.52, 0.19], ["N", 6.1, 3.12, 4.97], ["Ti", 5.0, 5.03, 5.06], ["Ti", 3.33, 9.62, 10.29], ["Ti", 8.25, 9.22, 1.52], ["Ti", 9.7, 1.66, 6.28], ["Ti", 6.59, 1.0, 5.07], ["Ti", 1.39, 11.02, 2.08], ["Ti", 1.35, 2.01, 3.82], ["Ti", 6.29, 7.68, 3.25], ["Ti", 1.78, 5.99, 0.01], ["Ti", 5.2, 10.04, 7.04], ["Ti", 7.46, 8.45, 7.79], ["Ti", 7.67, 3.75, 10.14], ["Ti", 8.97, 10.24, 10.14], ["Ti", 9.85, 5.23, 5.59], ["Ti", 7.26, 0.91, 10.24], ["Ti", 7.9, 11.28, 7.53], ["Ti", 4.23, 8.65, 1.78], ["Ti", 1.54, 8.77, 6.4], ["Ti", 10.26, 5.11, 10.86], ["Ti", 9.76, 0.18, 3.32], ["Ti", 4.96, 0.04, 0.46], ["Ti", 9.75, 1.01, 0.33], ["Ti", 0.4, 10.95, 5.03], ["Ti", 10.18, 6.59, 8.28], ["Ti", 0.6, 3.57, 6.38], ["Ti", 5.25, 3.99, 8.3], ["Ti", 0.22, 10.61, 10.91], ["Ti", 10.44, 8.03, 11.2], ["Ti", 4.47, 1.3, 9.4], ["Ti", 7.55, 1.29, 2.03], ["Ti", 5.89, 10.69, 2.98], ["Ti", 3.14, 2.62, 1.63], ["Ti", 5.84, 2.73, 0.46], ["Ti", 8.77, 6.67, 3.25], ["Ti", 3.15, 10.02, 4.07], ["Ti", 7.51, 4.05, 3.91], ["Ti", 3.5, 0.78, 5.49], ["Ti", 10.65, 10.12, 7.85], ["Ti", 11.12, 5.57, 2.58], ["Ti", 7.95, 6.65, 10.79], ["Ti", 7.03, 6.67, 5.67], ["Ti", 8.06, 9.97, 4.9], ["Ti", 0.9, 8.15, 9.23], ["Ti", 10.85, 8.9, 3.22], ["Ti", 2.37, 5.82, 5.85], ["Ti", 9.88, 3.7, 8.42], ["Ti", 8.89, 3.6, 1.44], ["Ti", 4.81, 6.78, 7.88], ["Ti", 1.95, 7.58, 3.63], ["Ti", 5.16, 6.38, 10.79], ["Ti", 6.57, 8.99, 10.47], ["Ti", 6.52, 5.3, 1.55], ["Ti", 1.0, 4.98, 8.98], ["Ti", 9.77, 8.17, 5.91], ["Ti", 7.45, 5.76, 8.19], ["Ti", 0.45, 1.82, 9.13], ["Ti", 3.56, 3.86, 10.72], ["Ti", 2.39, 5.04, 2.88], ["Ti", 0.67, 3.12, 0.31], ["Ti", 1.57, 8.52, 0.92], ["Ti", 2.94, 2.64, 7.53], ["Ti", 4.31, 7.91, 5.3], ["Ti", 10.15, 2.98, 3.84], ["Ti", 7.34, 3.36, 6.64], ["Ti", 2.23, 0.97, 11.06], ["Ti", 2.54, 10.96, 7.97], ["Ti", 5.18, 2.32, 3.33]]}, "notes_on_the_results": {"doubts": ["Up to 25 of a cell's light atoms ended within 1.6 Å of another, and so are bonded to each other."]}, "run_times": ["melting and quenching, on the learned potential PET-MAD-XS, 3 runs (140 atoms): 1,309 to 1,338 s each on 4 vCPUs (AMD EPYC).", "relaxations with the learned potential PET-MAD, and not DFT, 3 runs (140 atoms): 27 to 38 s each on 4 vCPUs (AMD EPYC, Intel Xeon).", "PBEsol relaxation, in VASP, 10 runs (140 atoms): 418 to 3,867 s each on 32 vCPUs (AMD EPYC, Intel Xeon).", "r²SCAN single point with optical matrix elements, in VASP, 3 runs (140 atoms): 689 to 1,342 s each on 32 vCPUs (AMD EPYC).", "PBEsol single point with optical matrix elements, in VASP, 3 runs (140 atoms): 508 to 734 s each on 32 vCPUs (AMD EPYC, Intel Xeon).", "LDA single point with optical matrix elements, in VASP, 3 runs (140 atoms): 763 to 1,178 s each on 32 vCPUs (AMD EPYC)."]}